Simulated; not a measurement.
{"formula": "NaPu2Br6", "space_group": "R3", "property": "refractive index and optical absorption", "method": {"name": "r²SCAN+rVV10 by independent particles, moved to HSE06's gap, without excitons, local fields, phonons or spin–orbit coupling", "program": "dft", "known_error": "In our test on PbTe, whose gap spin–orbit coupling nearly closes, this method falsely made it a solar cell of 28% efficiency."}, "notes": ["Spin–orbit coupling, which is left out, splits a partly filled f shell, and may change the gap and this spectrum markedly.", "The onsets share the error of HSE06's gap. We have no test on such magnets, and in our tests on four magnetic dioxides of actinides HSE06 missed the measured gap by 0.3 eV on average.", "Coordinates of k are in the reciprocal axes of the conventional cell.", "The remaining notes are on the crystal's structure and ground state.", "A partly filled 5f shell has several states in r²SCAN, and a calculation can end in one that is up to 0.1 eV per atom above the lowest, with another gap and another ranking of the magnetic orders. In our tests, r²SCAN put plutonium's dihalides, Pu₂Cl₅ and Pu₂Br₅ 50 to 150 meV per atom below mixtures of the metal and the trihalide. That is doubtful, since a study of the phase diagram of Pu and PuCl₃ found no lower chloride (Los Alamos report LADC-5728).", "r²SCAN puts the filled 5f levels of plutonium too high and the empty ones too low, so the real gap may be much wider than r²SCAN's, as it was by 1.5 to 2 eV in our tests of three dioxides.", "The ground state's two gaps alone don't show whether spin–orbit coupling has inverted the bands.", "With spin–orbit coupling a gap in r²SCAN+rVV10 is usually too narrow, unless the bands are inverted, so it needn't be nearer the real one than the gap without.", "r²SCAN+rVV10 can choose the wrong magnetic order, or give one to a crystal that really has none."], "caution": "Some of these results are doubtful; see the notes after them.", "structure": {"cell": {"a": 7.31, "c": 20.054}, "sites": [["Na", "3a", 0, 0, 0], ["Pu", "3a", 0, 0, 0.3083], ["Pu", "3a", 0, 0, 0.496], ["Br", "9b", 0.0241, 0.3614, 0.5679], ["Br", "9b", 0.0192, 0.6595, 0.0684]], "relaxed_in": "r²SCAN+rVV10", "starting_structure": "a calculated one from the Alexandria database"}, "values": {"refractive_index_at_long_wavelengths": 2.17, "electronic_permittivity": 4.72, "refractive_index_at_589_nm": 1.87, "refractive_index_at_589_nm_by_polarisation": {"across c": 1.97, "along c": 1.63}, "birefringence_at_long_wavelengths": 0.688, "birefringence_at_589_nm": 0.353, "abbe_number": null, "onset_of_direct_absorption_at_1_per_μm_eV": 0.93, "onset_above_band_gap_eV": 0.0, "onset_of_direct_absorption_at_10_per_μm_eV": 0.98, "direct_absorption_at_589_nm_per_μm": 2.0, "efficiency_of_an_ideal_solar_cell_0.5_μm_thick_by_direct_absorption_percent": 24.0}, "ground_state": {"method": "r²SCAN+rVV10", "program": "dft", "energy_above_hull_meV_per_atom": 48, "magnetic_order": "ferromagnetic", "kind_of_order_is_decided_in_this_method": false}, "notes_on_the_results": {"notes": ["Spin–orbit coupling takes much of r²SCAN+rVV10's gap, so this spectrum, which lacks it, may be far from the real one.", "Every transition is moved up by 0.61 eV, which makes the least direct gap 0.93 eV, as in HSE06. That is also its band gap.", "The transition across r²SCAN+rVV10's least direct gap, at the zone-boundary point k = (0, 0, 1.5), is weak: its Kane energy 2|p|²/m is 0.04 eV, as a mean over polarisations (0.00 across c and 0.12 along c). No transition at that point up to 3.0 eV higher has a mean Kane energy of 1 eV. But absorption is strong just above that gap, so the transition across the least direct gap doesn't describe the edge.", "Some polarisation reaches 1 per μm at 0.93 eV, and at 1.27 eV all of them do, a spread of 0.33 eV. By axis, it is first reached at 1.24 eV across c and 0.93 eV along c.", "Up to 8 eV, the mean ε₂, smoothed by 0.1 eV, has peaks of 6.0 at 1.0 eV, 1.2 at 3.2 eV and 0.60 at 4.9 eV.", "Light of 589 nm lies above the direct gap, so the index there is the real part of a complex one, which we haven't tested and which can change fast with the wavelength. The mean index rises by 0.0834 from 656 to 486 nm, for an Abbe number of 10.4, which doesn't count, since the crystal absorbs at or near those wavelengths.", "Sunlight (AM1.5G) offers 51.6 mA/cm² above the band gap of 0.93 eV, of which a film 500 nm thick on a mirror, with no reflection at its front, absorbs 40.6. With only the radiative loss of a perfect absorber with that gap, a film's efficiency would be 24.0%. That is as uncertain as the absorption near the edge.", "The shift exceeds the gap that it corrects, so the strength of the absorption near the edge is uncertain. Where that absorption is strong, the index is uncertain too, even at long wavelengths. In a magnet one shift for all transitions is crude, and those within an ion's own shell, which colour many such crystals, are missing. Its magnetic order, with its orbitals, has less symmetry than the given structure, and so adds to any difference between polarisations. Domains, or warmth, would average that part out. With Pu, spin–orbit coupling could lower the edge by anything from almost nothing to about 1.2 eV, and no value from this spectrum is corrected for that. If p, d or f levels of Pu form a band edge, spin–orbit coupling mixes them, which can brighten a weak or forbidden transition, though not one that parity forbids, and can shrink the spread between polarisations. r²SCAN+rVV10 misplaces the f levels of Pu, so the transitions from or to them are unreliable.", "The order of its spins splits polarisations that the given structure makes alike, so the spread of the onsets is unsure, and the birefringence may owe something to that order.", "The remaining notes are on the crystal's structure and ground state.", "The ground state's moments on plutonium are the spins alone, without the orbital moments that spin–orbit coupling brings. The real moments on plutonium, and their order, may be quite different, or they may vanish.", "A distortion to a lower symmetry strains the crystal by up to 1.1% and shifts atoms by up to 0.03 Å, which is averaged out in the structure that is given."]}, "run_times": {"this_property": ["HSE06 single point with band energies, with its SCF unconverged (9 atoms, 3×3×3 k-mesh, bands at 7 k-points, spin-polarised): 44 s on 16 vCPUs (Intel Xeon).", "HSE06 single point with band energies, 2 runs (9 atoms, 3×3×3 k-mesh, bands at 7 k-points, spin-polarised): 18 to 33 min each on 16 vCPUs (Intel Xeon).", "PBEsol+U single point, 2 runs (9 atoms, 8 k-points, spin-polarised): 6 s to 3.0 min each on 4 vCPUs.", "PBEsol+U search for the lowest filling of the orbitals (9 atoms, 8 k-points, spin-polarised, light settings): 3.2 min on 4 vCPUs (Intel Xeon).", "r²SCAN+rVV10 single point with independent-particle optics, 2 runs (9 atoms, 5×5×5 k-mesh, spin-polarised): 17 min (1 k-point for the optics, 37 empty bands) and 33 min (78 empty bands, k·p interpolation between the k-points) on 16 vCPUs (Intel Xeon).", "Together these used 28 vCPU-hours."]}}